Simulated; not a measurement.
{"formula": "MgVNi6", "space_group": "P4/mmm", "property": "electric field gradients and quadrupole couplings", "method": {"name": "r²SCAN", "program": "our DFT code", "known_error": "In our tests on 74 crystals, none a known magnet or with a U, 83 quadrupole couplings lay typically 10% from the measured ones, but small ones can be far off, and in four salts with nearly degenerate d orbitals Fe's Mössbauer splittings were mostly 1.6 to 3 times too large."}, "notes": ["The gradients are for atoms at rest. Vzz is the tensor's principal value of largest size. A coupling is the size of eQVzz/h, for the isotope's tabulated quadrupole moment Q (Stone, IAEA, INDC(NDS)-0833, 2021). A site's number counts its element's sites in the structure's order.", "The gradients are those of the magnetic state, whose order, uneven filling of the orbitals or slight distortion can give a site a gradient or an asymmetry that the structure's symmetry forbids. Where it makes a site's atoms differ, the largest is given. An NQR line leaves out the hyperfine field of that order, which would split it."], "caution": "Some of these results are doubtful; see the notes after them.", "structure": {"cell": {"a": 3.564, "c": 7.063}, "sites": [["Mg", "1a", 0, 0, 0], ["V", "1b", 0, 0, 0.5], ["Ni", "1c", 0.5, 0.5, 0], ["Ni", "1d", 0.5, 0.5, 0.5], ["Ni", "4i", 0, 0.5, 0.262]], "relaxed_in": "r²SCAN", "starting_structure": "a guess, made by putting other elements into a known structure and scaling its cell"}, "values": {"sites": {"Mg": {"Vzz_1e21_V_per_m2": 0.19, "asymmetry": 0.0, "isotope": "25Mg", "quadrupole_coupling_size_MHz": 0.921, "highest_NQR_line_MHz": 0.276}, "V": {"Vzz_1e21_V_per_m2": 0.21, "asymmetry": 0.0, "Vzz_axis": "along c", "isotope": "51V", "quadrupole_coupling_size_MHz": 0.269, "highest_NQR_line_MHz": 0.058}, "Ni1": {"Vzz_1e21_V_per_m2": 0.21, "asymmetry": 0.0, "isotope": "61Ni", "quadrupole_coupling_size_MHz": 0.813, "highest_NQR_line_MHz": 0.406}, "Ni2": {"Vzz_1e21_V_per_m2": -3.25, "asymmetry": 0.0, "isotope": "61Ni", "quadrupole_coupling_size_MHz": 12.7, "highest_NQR_line_MHz": 6.37}, "Ni3": {"Vzz_1e21_V_per_m2": -2.65, "asymmetry": 0.19, "isotope": "61Ni", "quadrupole_coupling_size_MHz": 10.4, "highest_NQR_line_MHz": 5.21}}}, "ground_state": {"method": "r²SCAN", "program": "our DFT code", "energy_above_hull_meV_per_atom": 8, "magnetic_order": "ferrimagnetic"}, "notes_on_the_results": {"notes": ["At V, a coarser mesh of k-points changes the gradient by 6%.", "By Löwdin's projections, V's d orbitals hold 3.98 electrons, and dxy + dx²−y² − (dxz + dyz)/2 − dz² is +0.01, with z along the axis of Vzz. These counts move charge from anions to cations, so they compare only between sites with like neighbours, and to about 0.03 electron. A positive imbalance makes Vzz more positive, but uneven p orbitals, which aren't counted, often outweigh it.", "The gradient at Ni1, Ni2 and Ni3 is less sure than the known error says. In our repeats of gradients over 0.3 × 10²¹ V/m² that passed our other checks, our DFT code's and VASP's sizes differed by over a quarter at 17 of 48 sites of Ni and 12 of 44 of Ir, against 4% of all others.", "At Mg, Ni1, Ni2 and Ni3, a coarser mesh of k-points may change the gradient by up to a quarter, or by 0.04 × 10²¹ V/m² where it is small.", "The remaining notes are on the crystal's structure and ground state.", "DFT often gives a metal weak moments that the real one lacks, so this one's may not be real."]}, "run_times": {"this_property": ["Our DFT code, r²SCAN single point with electric field gradients, 2 runs (8 atoms, spin-polarised): 64 s (1,944 k-points) and 82 s (4,096 k-points) on 16 vCPUs (Intel Xeon).", "Our DFT code, r²SCAN single point (8 atoms, 968 k-points, spin-polarised): 2.3 min on 4 vCPUs (Intel Xeon).", "Together these used 48 vCPU-minutes."]}}